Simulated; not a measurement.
{"formula": "Ca3Se2S", "space_group": "P-3m1", "property": "orbital make-up of the electronic states", "method": {"name": "r²SCAN+rVV10, with Löwdin's projections of the states", "program": "our DFT code", "known_error": "In our tests on 61 crystals, our DFT code and VASP agreed within 0.05 eV on a centre and 1 point on a share nine times in ten, but another choice of orbitals often changes a share by 10 to 60% of itself, and typically moves a centre by 0.1 eV, or by 0.3 for an early metal's d and 0.7 for a metal's p."}, "notes": ["Our DFT code projects the states on free atoms' orbitals, made orthogonal by Löwdin's method, and our own script averages over energy, so counts and shares are approximate.", "A shell's centre is the mean energy of the middle 80% of its filled states, over all its element's atoms, and its marks are the means around their 10% and 90% points. Its count includes its share of the bonds, so a formally empty shell has one too.", "Energies are from the valence-band top, and states are counted down to −17 eV. A shell may have gaps between its marks, so its centre is a mean and needn't be a level. Weight in a distant band can pull a mark far out, and the centre too.", "The shares of the highest filled and the lowest empty state are means over any states that are degenerate with them. Those within 0.3 eV can differ, since a flatter band nearby can outweigh that state.", "The rest of the states lies in shells that aren't named, such as most elements' outer s, or in no orbital, as between the atoms. Most metals' empty p shells aren't projected on, so their neighbours' counts and shares take in part of that weight.", "The empty d shell of Ca is projected on for the shares, and not for the counts.", "The d shell of Ca is wide enough to take in part of the neighbours' states, so its weight in the filled states can be too high.", "These states are calculated without spin–orbit coupling, which would split Se 4p.", "The remaining notes are on the crystal's structure and ground state.", "The gap in r²SCAN+rVV10 is typically 20 to 30% too narrow, by our tests."], "values": {"filled_shells": {"Se 4p": {"electrons_per_atom": 5.4, "centre_eV": -1.48, "lower_mark_eV": -2.6, "upper_mark_eV": -0.7}, "S 3p": {"electrons_per_atom": 5.4, "centre_eV": -1.85, "lower_mark_eV": -2.8, "upper_mark_eV": -1.1}}, "shares_within_0.3_eV_of_the_valence_band_top_percent": {"Se 4p": 79, "S 3p": 14, "Ca 3d": 6, "the rest": 1}, "shares_within_0.3_eV_of_the_conduction_band_bottom_percent": {"Ca 3d": 92, "Se 4p": 1, "S 3p": 1, "the rest": 6}, "shares_of_the_highest_filled_state_percent": {"Se 4p": 83, "S 3p": 15, "Ca 3d": 1, "the rest": 1}, "shares_of_the_lowest_empty_state_percent": {"Ca 3d": 94, "the rest": 6}}, "structure": {"cell": {"a": 4.122, "c": 10.1}, "sites": [["Ca", "1a", 0, 0, 0], ["Ca", "2d", "1/3", "2/3", 0.341], ["Se", "2d", "1/3", "2/3", 0.8296], ["S", "1b", 0, 0, 0.5]], "relaxed_in": "r²SCAN+rVV10", "starting_structure": "a calculated one from the Open Quantum Materials Database"}, "ground_state": {"method": "r²SCAN+rVV10", "program": "our DFT code", "energy_above_hull_meV_per_atom": 6, "magnetic_order": "none"}, "run_times": {"this_property": ["Our DFT code, r²SCAN+rVV10 single point with density of states, 2 runs (6 atoms, 147 k-points, 1,536-point k-mesh for the density of states): 9 to 10 s each on 16 vCPUs (AMD EPYC).", "Of these, the runs added for the analysis of the shells (methods run: r²SCAN+rVV10) used 2.7 vCPU-minutes.", "Of these, the runs added for the analysis of the band edges (methods run: r²SCAN+rVV10) used 2.4 vCPU-minutes.", "A calculation may also rest on runs that weren't added for it."]}}